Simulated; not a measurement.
{"formula": "Ba4Sn2O", "space_group": "P2_1/m", "property": "plasma frequency and Fermi velocity", "method": {"name": "r²SCAN", "program": "The DFT code and BoltzTraP2 26.3.1", "known_error": "In our tests on 28 metals, its plasma frequencies missed the measured ones by 13% in the median and were mostly too high, most of all in the magnets Fe and FeSn, at 1.7 and 2.6 times the measured."}, "notes": ["BoltzTraP2 interpolated the bands from 5938 irreducible k-points. The sums over the Fermi surface are at 300 K, without spin–orbit coupling. The plasma frequency is Drude's, unscreened. All electrons are taken to have one mean free path λ, which isn't calculated. Correlations that make electrons heavier are left out."], "caution": "Some of these results are doubtful; see the notes after them.", "structure": {"cell": {"a": 8.376, "b": 7.612, "c": 8.923, "beta": 104.19}, "sites": [["Ba", "2e", 0.076, 0.25, 0.377], ["Ba", "2e", 0.5858, 0.25, 0.4387], ["Ba", "4f", 0.2723, 0.0026, 0.0656], ["Sn", "2e", 0.3591, 0.25, 0.7425], ["Sn", "2e", 0.9981, 0.25, 0.7585], ["O", "2e", 0.3152, 0.25, 0.2511]], "relaxed_in": "r²SCAN", "starting_structure": "a calculated one from the Alexandria database"}, "values": {"plasma_frequency_eV": 0.54, "rms_fermi_velocity_1e5_m_per_s": 1.98, "resistivity_times_mean_free_path_1e-16_ohm_m2": 363, "lowest_plasma_frequency_eV": 0.42, "highest_plasma_frequency_eV": 0.65, "resistivity_times_mean_free_path_along_best_axis_1e-16_ohm_m2": 263, "resistivity_times_mean_free_path_along_worst_axis_1e-16_ohm_m2": 549}, "ground_state": {"method": "r²SCAN", "program": "dft", "energy_above_hull_meV_per_atom": 90, "magnetic_order": "none"}, "notes_on_the_results": {"notes": ["The plasma frequency is 0.65 eV along b, 0.53 at 21° from a and 0.42 at 21° from the normal to the ab plane, with a root mean square of 0.54.", "The resistivity times λ is 263 × 10⁻¹⁶ Ω m² along b, 379 at 35° from a and 549 at 35° from the normal to the ab plane, with a harmonic mean of 363.", "In this method it has few carriers, whose number rests on a slight overlap of the bands, so these figures are only rough.", "The remaining notes are on the crystal's structure and ground state.", "The ground state's bands, in r²SCAN, touch or overlap only slightly, and that functional can close a real gap."]}, "run_times": {"this_property": ["r²SCAN single point with band energies, 15 runs (14 atoms, 90 k-points): from 19 s (bands at 48 k-points) to 2.1 min (bands at 1,485 k-points) on 16 vCPUs (AMD EPYC), summing to 15 min.", "BoltzTraP2, band interpolation and Boltzmann transport, 5 runs (14 atoms, 5 bands): from 2 s (48 irreducible k-points) to 24 s (2,149 irreducible k-points) on 4 vCPUs (AMD EPYC), summing to 36 s.", "BoltzTraP2, band interpolation and Boltzmann transport (14 atoms, 5 bands, 5,938 irreducible k-points): 91 s on 32 vCPUs (Intel Xeon).", "Together these used 5.0 vCPU-hours."]}}